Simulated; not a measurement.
{"formula": "ZnAu2F8", "space_group": "P2_1/c", "property": "point defect", "of": {"defect": "F vacancy", "site": ["F", "4e", 0.0674, 0.1004, 0.1914]}, "method": {"name": "DD-RSH-CAM supercell at one k-point, with the atoms held where r²SCAN left them after a search in PBEsol, and corrected for its size", "program": "VASP 6.6.1, with our DFT code for the band gap and the permittivities, and pydefect 0.10.1 for the correction", "known_error": "Seven anion vacancies' levels were 0.2 eV from measured ones on average."}, "notes": ["The remaining notes are on the crystal's structure and ground state.", "In our tests on compounds of Rh, Ir, Pd, Pt or Au with oxygen or a halogen, the gap in r²SCAN was typically 30 to 50% narrower than HSE06's, which may itself be too wide."], "caution": "Some of these results are doubtful; see the notes after them.", "structure": {"cell": {"a": 5.517, "b": 5.509, "c": 10.777, "beta": 109.73}, "sites": [["Zn", "2a", 0, 0, 0], ["Au", "4e", 0.3673, 0.2057, 0.3367], ["F", "4e", 0.0674, 0.1004, 0.1914], ["F", "4e", 0.1657, 0.2052, 0.4561], ["F", "4e", 0.329, 0.6902, 0.5199], ["F", "4e", 0.4357, 0.7006, 0.2783]], "relaxed_in": "r²SCAN", "starting_structure": "a measured one from the Crystallography Open Database"}, "values": {"host_band_gap_eV": 7.12, "stable_charges": [1, 0, -1], "further_charges_may_be_stable": true, "transition_levels": [{"charges": "+1/0", "above_valence_band_eV": 3.14, "below_conduction_band_eV": 3.98}, {"charges": "0/-1", "above_valence_band_eV": 6.63, "below_conduction_band_eV": 0.49}]}, "ground_state": {"method": "r²SCAN", "program": "our DFT code", "energy_above_hull_meV_per_atom": 0, "magnetic_order": "none"}, "notes_on_the_results": {"notes": ["Charges from +1 to −1 were calculated, in a supercell of 88 atoms whose images lie 11.0 Å apart. There, at one mean-value k-point, away from Γ, VASP relaxed nine defect structures with PBEsol, and then, with r²SCAN, the best at each charge that the defect held. A relaxation stops, often at its first step in the second functional, once it is predicted to gain under 4 meV more in the first or 8 meV in the second, and that gain is counted. One that runs out of steps may have up to 50 meV left. The size correction (after Kumagai and Oba) uses a static permittivity of 4.1 to 6.7 by axis. Of three sites it is on the one that is lowest at a charge of +1, by 0.01 and 0.05 eV in PBEsol. Its other charges were started only there, and on another site its levels may differ. Of the four sites that F has, only three were calculated.", "VASP then ran DD-RSH-CAM on three of the defect's structures and on the perfect cell, with the atoms held. Those are the states that were stable in r²SCAN or might become so, and the hybrid hasn't tested any other charge. The valence-band top is the perfect cell's highest level, moved by r²SCAN's step from its k-point to the true top, and the gap of 7.1 eV is DD-RSH-CAM's by our DFT code. These values leave out spin–orbit coupling, which narrows the ground state's gap by 0.09 eV. DD-RSH-CAM's share of exact exchange falls from 100% at short range to 35% at long range, which is the inverse of the crystal's electronic permittivity, and is half way between at 0.4 Å. Where a band edge is made of d levels whose shell isn't full, DD-RSH-CAM's gap can be far too wide: by 1 to 3 eV in the monoxides from MnO to NiO (Liu et al., 2020, J. Phys.: Condens. Matter 32, 015502). In our tests it is 0.7 eV too wide in TiO₂, whose shell is empty, and in LiCoO₂, whose cobalt has no moment, it is 6.5 eV where HSE06 gives 4.2.", "As the Fermi level rises through the gap, the defect's charge seems to go from +1 to 0, then −1. (+1/0) lies 3.14 eV above the valence-band top and 3.98 eV below the conduction-band bottom. (0/−1) lies 6.63 eV above the valence-band top and 0.49 eV below the conduction-band bottom.", "Counting from the valence-band top, the study from r²SCAN's energies, in HSE06's gap of 3.9 eV, has (+1/0) at 1.52 eV; (0/−1) at 3.79 eV. That puts (+1/0) 2.40 eV and (0/−1) 0.13 eV below HSE06's conduction-band bottom.", "At a charge of +1, one F atom nearby moves 1.0 Å, to lie between two empty sites, and then has 2 Au at 2.03 to 2.06 Å, while 2 other F atoms move 0.6 to 0.9 Å. At a charge of 0, with one unpaired electron and 74% of the atoms' spin on one Au, one F atom nearby moves 2.7 Å, into the empty site (so that the vacancy is then on that atom's site), and then has 1 Au at 1.94 Å and 1 Zn at 2.07 Å. At a charge of −1, its nearest Au (at first 1.94 Å away) moves about 0.65 Å inwards, and its nearest Zn (at first 2.04 Å away) moves about 0.3 Å inwards.", "At a charge of 0, DD-RSH-CAM leaves a force of 1.6 eV/Å, net of any in the perfect cell, on an atom, so that state might gain up to some tenths of an eV by relaxing.", "At a charge of 0 the vacancy has moved from the site that is named to a neighbouring one, which may be of another kind. Only the nearest neighbours are listed, so longer bonds may be left out.", "The study in r²SCAN has these doubts, which the hybrid hasn't tested. A separate search, for the crystal's doping limits, found this defect lower, with a formation energy at the valence-band top of 4.40 eV at a charge of −1, though perhaps on another site. So a stable charge or a level may be missing or wrong here.", "In the study in r²SCAN, the last electron at a charge of −1 is bound hardly more deeply, if at all, than one that traps itself in the perfect crystal, which gains 0.80 eV with its self-interaction avoided. So it may belong or pass to the host, and that charge may not be stable.", "The remaining notes are on the crystal's structure and ground state.", "Learned potentials relaxed some other structures of this formula and put them higher, and DFT didn't calculate them, so one may still be lower."]}, "run_times": {"this_property": ["Our DFT code, r²SCAN DFPT permittivity and Born charges with their ground state (22 atoms, 48 k-points, further k-points of its own for the field's response): 40 s on 16 vCPUs (AMD EPYC).", "Our DFT code, RPA@r²SCAN dielectric matrix at one q-point with its ground state (22 atoms, 2 k-points, 1,286 empty bands, 150 eV screening cutoff): 33 s on 16 vCPUs (AMD EPYC).", "Our DFT code, DD-RSH-CAM single point (22 atoms, 32 k-points): 1.8 min on 16 vCPUs (AMD EPYC).", "Our DFT code, DD-RSH-CAM's screened stand-in single point with band energies (22 atoms, 32 k-points, bands at 1 k-point): 2.1 min on 16 vCPUs (AMD EPYC).", "Our DFT code, r²SCAN single point (22 atoms, 36 k-points): 16 s on 4 vCPUs (AMD EPYC).", "Our DFT code, HSE06 single point with band energies (22 atoms, 32 k-points, bands at 1 k-point): 2.0 min on 16 vCPUs (AMD EPYC).", "Our DFT code, r²SCAN single point with band energies (22 atoms, 72 k-points, bands at 4 k-points): 27 s on 4 vCPUs (AMD EPYC).", "Our DFT code, r²SCAN DFPT Γ-point phonons, permittivity and Born charges with their ground state (22 atoms, 48 k-points, further k-points of its own for the field's response): 1.8 min on 16 vCPUs (AMD EPYC).", "pydefect, finite-size charge corrections, 10 runs: 2 to 3 s each on 4 vCPUs, summing to 26 s.", "Its runs, timed or not, include those on the perfect crystal, and the semilocal search for the defect's structures."]}}